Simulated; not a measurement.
{"property": "capture of carriers at a defect's level", "host": "diamond", "formula": "C", "space_group": "Fd-3m", "defect": "Be on a site of C next to N on a site of C", "symbol": "Be_C–N_C", "level": "(+1/0)", "series": ["Capture at the levels of Be_C–N_C in diamond", "Capture at the (+1/0) level of Be_C in diamond, alone and with a neighbouring defect", "Capture at the (+1/0) level of N_C in diamond, alone and with a neighbouring defect"], "method": "Every value is calculated by DFT, and not measured, in our plane-wave PAW DFT code. Each is under its method's name: the screened hybrid HSE06; DD-r²SCAN, which is r²SCAN with a share of 1/ε∞ = 0.173 of unscreened exact exchange; the middle-range hybrid HISS; or plain r²SCAN, whose gap is too narrow. The cell has 216 sites, on r²SCAN's lattice, with a shifted 2×2×2 k-mesh and smooth cutoffs centred on 480 eV (HSE06 and HISS) and 510 eV (DD-r²SCAN and r²SCAN). Each charge's start came from a search of many sites, shapes and spins in r²SCAN and HSE06, on an earlier build. HSE06 relaxed those starts. To find two states that a downhill path joins, one charge's structure is then given the other charge and relaxed. Each method relaxed both states at those spins, and followed each along the line through the minima, with closed shells kept unpolarised. Lower electronic states were searched for at both minima's structures, and not at the other points. The points take a looser SCF tolerance than the default, which moved a test's energy by under 0.2 meV. Where the carrier leaves its orbital on the defect, the difference of the two curves is extended as a straight line. Levels have Kumagai and Oba's correction (Phys. Rev. B 89, 195205), and count from that method's own band edges. Cross-sections follow Alkauskas, Yan and Van de Walle (Phys. Rev. B 90, 075202), on each method's anharmonic curves. All take HSE06's electron–phonon coupling with the bands within 26 meV of the edge, uncorrected for the cell's charge, and a point charge's Sommerfeld factor at HSE06's harmonic mean mass. That analysis is by our own code. There is no spin–orbit coupling, dispersion term, vibrational entropy or narrowing of the gap by vibrations.", "lab_check": {"result": "This kind missed most of the marks that were set before it was compared with measurements. Only its levels passed. The figures are HSE06's, mostly for Si, Ge and GaN, and no gate oxide or silicon nitride was checked.", "levels": "Passed in HSE06 and DD-r²SCAN, and missed in the other two. 55 of 57 were found, and missed by 0.13 eV on average (10% of the gap), and by up to 0.67. DD-r²SCAN's missed by 0.13, HISS's by 0.18 and r²SCAN's by 0.28. Differences within a host missed by 0.14 eV, which is 90% of their mean size, though those over 0.2 eV had the right sign in 93% of pairs. The only three in oxides (Ga₂O₃ and ZnO) were all about 0.4 eV too shallow (34 to 71% of their depth). HSE06's gaps of GaN and AlN are 8% too narrow, and the other hybrids' 5 to 16% too wide. Oxides' gaps may be further off.", "relaxation_energies": "Missed. 20 were too large by 0.17 eV on average (53% of the measured mean), as an offset and not a factor, and the other hybrids' were larger still. In GaN about 0.07 eV of that comes from how the measured ones are defined. Changes within a host were good to 28%, and those over 0.1 eV had the right sign in 96% of pairs. Ten phonon energies were 37% too low, largely as they leave out the ions beyond the cell.", "light": "Missed. All 16 energies were too low, by 0.45 eV on average (17%; DD-r²SCAN's missed by 12% and HISS's by 11%) and by up to 1.3 in ZnO, though changes over 0.2 eV within a host all had the right sign. Ten widths in GaN were within 11% on average, but their order was unreliable.", "cross_sections": "Missed badly. 30 of 44 got a value. The 16 that release under three times their relaxation energy were off by a median factor of 10, and by up to 10⁵. The other 14 were off by a median factor of about 6,000, and by up to 10¹⁰ or more, nearly all too low, as were all 7 at attractive centres.", "barriers": "Missed. The cross-sections' own had a value for only 11, which missed by 0.02 eV on average, or as much as their size. Of the 16 classical barriers on the curves, 8 were under 0.1 eV, and the rest were 0.12 to 2.3 eV. So a high barrier or a small cross-section here doesn't show that the real capture is slow."}, "known_error": "A random sample, of 69 levels of 25 defects, was repeated in HSE06 in a cell about twice as large, at one k-point. In gaps over 2 eV the levels moved by 0.3% of the gap on average, the relaxation energies by 1.5% of their mean and the barriers by 5% of theirs. In narrower gaps those were 1.3%, 7% and 27%, the last mostly in a few cases. Cross-sections typically moved under twofold, but at worst by over 10⁵ (in Ge). By the later, fuller set of those repeats, about one in nine distances between the minima, and one in seven Huang–Rhys factors, moved by 10% or more. Searching 26 crossings in all coordinates changed their barriers by about 20% of their mean, and lowered 5 by over 0.1 eV. In a small cell, VASP's HSE06 repeated 172 sums of the two relaxation energies to 0.3% of their mean in the wider gaps, and to 0.5% in the narrower. In one more it ended in another electronic state, and was 55% higher. A barrier that rests on an extended curve is rough. Searching 61 defects again, with three times the random moves, found a lower state at 7 of their 183 stable charges (4%).", "definitions": "Q is the mass-weighted distance along the straight line from the higher charge's minimum (x = 0) to the lower's (x = 1). A charge's relaxation energy is its energy at the other's structure above its own minimum. Its phonon energy is from the cell's curvature along Q about that minimum, and its Huang–Rhys factor counts the phonons in its relaxation. A barrier on the curves is the least classical energy at which the two states meet, with the carrier at its band's edge. Tunnelling or a crossing off the line can make a real activation energy far lower, and a repulsive centre's field adds to it. Marcus's is (released − λ)²/4λ, for the mean relaxation energy λ, where the two are within twofold. A capture is inverted if it releases more than the final charge's relaxation energy. Light's energies are vertical ones, between the level and that band's edge. They're given where they lie in the gap and both charges keep the carrier on the defect, and don't show that it glows. A width is at half height, for a Gaussian. It takes one vibration along the line for all those in the cell, and so is narrower than they would give wherever soft and stiff ones both take part. A cross-section is for direct capture by many phonons alone, into one final structure, and is the coefficient over √(3kT/m), with the density-of-states mass. It leaves out capture through excited or hydrogen-like states, other vibrations, Auger capture and light, so a real one can be far larger. The carrier is taken to be in its band, though many oxides trap holes by themselves. A host's atom between the sites, with an empty site beside it, has sometimes just swung aside by about 1 Å, with its bonds whole. A small v is a vacancy.", "notes_with_values_in_HSE06_unless_they_name_another_method": ["Some of these results are doubtful; see the notes after them."], "band_gap_eV": {"HSE06": 5.3, "DD-r²SCAN": 5.59, "HISS": 6.02, "r²SCAN": 4.36}, "level_above_valence_band_eV": {"HSE06": 0.2, "DD-r²SCAN": 0.32, "HISS": 0.35, "r²SCAN": -0.07}, "distance_between_the_minima_u½Å": {"HSE06": 0.44, "DD-r²SCAN": 0.45, "HISS": 0.49, "r²SCAN": 0.38}, "longest_move_of_an_atom_Å": {"HSE06": 0.08, "DD-r²SCAN": 0.09, "HISS": 0.1, "r²SCAN": 0.07}, "states": [{"charge": 1, "net_spin_μB": 2, "structure_in_HSE06": "One N lies on a 4-fold site of C, with 3 C at 1.51 Å and 1 Be at 1.58 Å. One Be lies on a 4-fold site of C, with 1 N at 1.58 Å and 3 C at 1.72 Å. Those two atoms are 1.58 Å apart.", "relaxation_energy_eV": {"HSE06": 0.26, "DD-r²SCAN": 0.27, "HISS": 0.34, "r²SCAN": 0.17}, "phonon_energy_meV": {"HSE06": 105, "DD-r²SCAN": 106, "HISS": 105, "r²SCAN": 101}, "Huang_Rhys_factor": {"HSE06": 2.5, "DD-r²SCAN": 2.6, "HISS": 3.2, "r²SCAN": 1.7}}, {"charge": 0, "net_spin_μB": 1, "structure_in_HSE06": "One N lies on a 4-fold site of C, with 3 C at 1.50 to 1.51 Å and 1 Be at 1.61 Å. One Be lies on a 4-fold site of C, with 1 N at 1.61 Å and 3 C at 1.64 to 1.78 Å. Those two atoms are 1.61 Å apart.", "relaxation_is_a_rough_one_from_an_extended_curve_in": "r²SCAN", "relaxation_energy_eV": {"HSE06": 0.3, "DD-r²SCAN": 0.31, "HISS": 0.4, "r²SCAN": 0.21}, "phonon_energy_meV": {"HSE06": 116, "DD-r²SCAN": 118, "HISS": 122, "r²SCAN": 112}, "Huang_Rhys_factor": {"HSE06": 2.6, "DD-r²SCAN": 2.7, "HISS": 3.3, "r²SCAN": 1.9}}], "electron_capture": {"reaction": "Be_C–N_C(+1) + e⁻ → Be_C–N_C(0)", "centre": "attractive", "energy_released_eV": {"HSE06": 5.1, "DD-r²SCAN": 5.26, "HISS": 5.67, "r²SCAN": 4.43}, "barrier_rests_on_an_extended_curve_in": "HSE06, DD-r²SCAN, HISS and r²SCAN", "barrier_on_the_curves_eV": {"HSE06": "over 2.5", "DD-r²SCAN": "over 2.5", "HISS": "over 2.5", "r²SCAN": "over 2.5"}, "Marcus's_barrier_eV": {"HSE06": "over 2.5", "DD-r²SCAN": "over 2.5", "HISS": "over 2.5", "r²SCAN": "over 2.5"}, "emitted_light_eV": {"HSE06": 4.8, "DD-r²SCAN": 4.95, "HISS": 5.27}, "its_width_at_0_K_eV": {"HSE06": 0.44, "DD-r²SCAN": 0.45, "HISS": 0.52}, "absorbed_light_that_frees_the_carrier_eV": {"DD-r²SCAN": 5.54, "HISS": 6.01}, "doubts_on_the_cross_section": "In HSE06 the capture releases over three times its relaxation energy, where one vibration gives far too little, and other routes usually take over. An attractive centre often captures much faster through its hydrogen-like states.", "direct_multiphonon_cross_section_at_300_K_cm²": {"HSE06": "under 1e-24", "DD-r²SCAN": "under 1e-24", "HISS": "under 1e-24", "r²SCAN": "under 1e-24"}, "in_HSE06": {"coupling_eV_per_u½Å": 0.015, "coupling_taken_at": "Be_C–N_C(0)", "Sommerfeld_factor_at_300_K": 17.0}}, "hole_capture": {"reaction": "Be_C–N_C(0) + h⁺ → Be_C–N_C(+1)", "centre": "neutral", "energy_released_eV": {"HSE06": 0.2, "DD-r²SCAN": 0.32, "HISS": 0.35, "r²SCAN": -0.07}, "barrier_rests_on_an_extended_curve_in": "DD-r²SCAN", "barrier_on_the_curves_eV": {"HSE06": 0.0, "DD-r²SCAN": 0.0, "HISS": 0.0, "r²SCAN": 0.09}, "Marcus's_barrier_eV": {"HSE06": 0.01, "DD-r²SCAN": 0.0, "HISS": 0.0, "r²SCAN": 0.09}, "absorbed_light_that_frees_the_carrier_eV": {"HSE06": 0.5, "DD-r²SCAN": 0.64, "HISS": 0.75}, "doubts_on_the_cross_section": "The coupling is that of one of several orbitals of nearly the same energy, so the carrier's own may differ.", "direct_multiphonon_cross_section_at_300_K_cm²": {"HSE06": 1.7e-14, "DD-r²SCAN": 2.3e-14, "HISS": 2.2e-14}, "its_range_among_the_hybrids_in_decades": 0.1, "in_HSE06": {"coupling_eV_per_u½Å": 0.25, "coupling_taken_at": "Be_C–N_C(+1)", "Sommerfeld_factor_at_300_K": 1.0, "coefficient_at_300_K_cm³_per_s": 2.6e-07, "cross_section_cm²": {"150 K": 2.5e-14, "450 K": 1.4e-14}, "its_activation_energy_near_300_K_eV": -0.01}}, "agreement_between_methods": {"the_level_lies": {"in the gap's lower half": "HSE06, DD-r²SCAN and HISS", "outside the gap": "r²SCAN"}, "the_lower_barrier_on_the_curves_is": {"the hole's": "HSE06, DD-r²SCAN, HISS and r²SCAN"}, "the_electron's_capture_is": {"inverted": "HSE06, DD-r²SCAN, HISS and r²SCAN"}, "the_hole's_capture_is": {"not inverted": "HSE06 and r²SCAN", "inverted": "DD-r²SCAN and HISS"}, "range_of_λ_among_the_hybrids_as_percent_of_its_mean": 28}, "atoms_in_HSE06": {"orbital_that_takes_the_carrier": "By Löwdin's projections at x = 0.5 and one k-point, which can make like atoms differ, it has 24% on C4 (mostly p) and 24% on C6 (mostly p), and 14% on the half of the atoms that is furthest from the defect.", "bonds_and_near_distances_that_change_most_Å_from_+1_to_0": ["C6–Be1 1.720 → 1.638", "C4–Be1 1.719 → 1.637", "C5–Be1 1.720 → 1.778", "N1–Be1 1.578 → 1.612", "C9–C7 1.554 → 1.528", "C8–C10 1.554 → 1.528"], "columns": "atom | place at x = 0, in Å from the defect's middle | move to x = 1, in Å | moments at x = 0 and 1, in μB", "nearest_atoms": ["N1 | -0.46 0.46 -0.46 | 0.00 -0.01 0.01 | 0.02 0.01", "Be1 | 0.46 -0.46 0.46 | 0.08 0.01 -0.01 | 0.16 0.08", "C1 | -1.29 -0.49 -1.29 | 0.01 0.00 0.01 | 0.01 0.00", "C2 | -1.29 1.29 0.49 | 0.01 -0.01 0.00 | 0.01 0.00", "C3 | 0.49 1.29 -1.29 | 0.00 -0.01 0.01 | 0.01 0.01", "C4 | 1.49 0.44 1.49 | -0.05 0.00 -0.01 | 0.28 0.07", "C5 | -0.44 -1.49 1.49 | -0.01 0.00 0.00 | 0.28 0.33", "C6 | 1.49 -1.49 -0.44 | -0.05 0.01 0.01 | 0.28 0.07", "C7 | 0.52 -2.30 -1.27 | 0.01 -0.02 -0.02 | 0.04 0.00", "C8 | 0.52 1.27 2.30 | 0.01 0.02 0.02 | 0.04 0.00", "C9 | 1.41 -3.20 -2.17 | -0.01 -0.01 -0.01 | 0.03 0.00", "C10 | 1.41 2.17 3.20 | -0.01 0.01 0.01 | 0.03 0.00"]}, "curves_in_HSE06": {"columns": "x | Q in u½Å | the cell's energy in eV above its own minimum, of Be_C–N_C(+1) | of Be_C–N_C(0). Brackets mark a point that the curve leaves out, as one charge's electrons are changing their state there or before it, and a dash one that wasn't obtained.", "points": ["-3.41 | -1.50 | 2.583 | –", "-2.44 | -1.07 | 1.384 | –", "-1.56 | -0.68 | 0.585 | –", "-0.73 | -0.32 | 0.135 | (0.409)", "0.00 | 0.00 | 0.000 | 0.297", "0.25 | 0.11 | 0.016 | 0.170", "0.50 | 0.22 | 0.065 | 0.076", "0.75 | 0.33 | 0.148 | 0.019", "1.00 | 0.44 | 0.263 | 0.000", "1.68 | 0.74 | (0.723) | 0.146", "2.36 | 1.04 | (1.325) | 0.606", "3.06 | 1.35 | – | 1.400", "3.80 | 1.67 | – | 2.591"]}, "host_crystal": {"primitive_cell_Å": ["0.0000 1.7799 -1.7799", "-1.7799 -1.7799 0.0000", "0.0000 1.7799 1.7799"], "supercell_matrix": [[-3, 0, 3], [-3, 0, -3], [-3, -6, -3]], "nearest_image_Å": 10.7, "means_over_directions_in_r²SCAN": {"optical_permittivity": 5.78, "static_permittivity": 5.78}, "masses_of_one_band_and_valley_in_HSE06": {"electron": {"density_of_states": 0.48, "harmonic_mean": 0.37}, "hole": {"density_of_states": 0.61, "harmonic_mean": 0.33}}}, "notes_on_the_results": {"notes_with_values_in_HSE06_unless_they_name_another_method": ["In r²SCAN the level lies outside the gap, so one of the two charges would give up its carrier to a band."]}, "run_times": ["HSE06 relaxation and search for lower electronic states in our DFT code, 3 runs (216 atoms): 33 to 44 s each on one H100.", "HSE06 in our DFT code: both charges' relaxations, the points of both curves, and the searches for lower electronic states (216 atoms): 273 s on one H100.", "HSE06 relaxation of the perfect supercell, and band edges in the primitive cell, in our DFT code (216 atoms): 11 s on one H200.", "HSE06 electron–phonon couplings with the band edges in our DFT code (216 atoms): 190 s on one H100.", "DD-r²SCAN in our DFT code: both charges' relaxations, the points of both curves, and the searches for lower electronic states (216 atoms): 438 s on one H100.", "DD-r²SCAN relaxation of the perfect supercell, and band edges in the primitive cell, in our DFT code (216 atoms): 16 s on one H200.", "HISS in our DFT code: both charges' relaxations, the points of both curves, and the searches for lower electronic states (216 atoms): 366 s on one H100.", "HISS relaxation of the perfect supercell, and band edges in the primitive cell, in our DFT code (216 atoms): 32 s on one H200.", "r²SCAN in our DFT code: both charges' relaxations, the points of both curves, and the searches for lower electronic states (216 atoms): 1,727 s on 32 vCPUs (AMD EPYC 9755).", "r²SCAN relaxation of the perfect supercell, and band edges in the primitive cell, in our DFT code (216 atoms): 22 s on 32 vCPUs (AMD EPYC)."]}